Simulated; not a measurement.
{"formula": "LiCaSb", "space_group": "Pnma", "property": "orbital make-up of the electronic states", "method": {"name": "r²SCAN, with Löwdin's projections of the states", "program": "our DFT code", "known_error": "In our tests on 61 crystals, our DFT code and VASP agreed within 0.05 eV on a centre and 1 point on a share nine times in ten, but another choice of orbitals often changes a share by 10 to 60% of itself, and typically moves a centre by 0.1 eV, or by 0.3 for an early metal's d and 0.7 for a metal's p."}, "notes": ["Our DFT code projects the states on free atoms' orbitals, made orthogonal by Löwdin's method, and our own script averages over energy, so counts and shares are approximate.", "A shell's centre is the mean energy of the middle 80% of its filled states, over all its element's atoms, and its marks are the means around their 10% and 90% points. Its count includes its share of the bonds, so a formally empty shell has one too.", "Energies are from the valence-band top, and states are counted down to −17 eV. A shell may have gaps between its marks, so its centre is a mean and needn't be a level. Weight in a distant band can pull a mark far out, and the centre too.", "The shares of the highest filled and the lowest empty state are means over any states that are degenerate with them. Those within 0.3 eV can differ, since a flatter band nearby can outweigh that state.", "The rest of the states lies in shells that aren't named, such as most elements' outer s, or in no orbital, as between the atoms. Most metals' empty p shells aren't projected on, so their neighbours' counts and shares take in part of that weight.", "The empty d shell of Ca is projected on for the shares, and not for the counts.", "The d shell of Ca is wide enough to take in part of the neighbours' states, so its weight in the filled states can be too high.", "These states are calculated without spin–orbit coupling, which would split Sb 5p.", "The remaining notes are on the crystal's structure and ground state.", "With spin–orbit coupling a gap in r²SCAN is usually too narrow, so it needn't be nearer the real one than the gap without."], "caution": "The crystal's structure or ground state is in some doubt; see the notes after the results.", "values": {"filled_shells": {"Sb 5s": {"electrons_per_atom": 1.7, "centre_eV": -8.86, "lower_mark_eV": -9.2, "upper_mark_eV": -7.8}, "Sb 5p": {"electrons_per_atom": 4.9, "centre_eV": -1.97, "lower_mark_eV": -3.2, "upper_mark_eV": -1.0}}, "shares_within_0.3_eV_of_the_valence_band_top_percent": {"Sb 5p": 87, "Ca 3d": 11, "Sb 5s": 1, "the rest": 2}, "shares_within_0.3_eV_of_the_conduction_band_bottom_percent": {"Ca 3d": 72, "Sb 5p": 2, "Sb 5s": 1, "the rest": 25}, "shares_of_the_highest_filled_state_percent": {"Sb 5p": 92, "Ca 3d": 6, "Sb 5s": 1, "the rest": 1}, "shares_of_the_lowest_empty_state_percent": {"Ca 3d": 74, "Sb 5s": 1, "the rest": 26}}, "structure": {"cell": {"a": 7.657, "b": 4.626, "c": 8.321}, "sites": [["Li", "4c", 0.1507, 0.25, 0.0721], ["Ca", "4c", 0.0106, 0.25, 0.7023], ["Sb", "4c", 0.2685, 0.25, 0.4002]], "relaxed_in": "r²SCAN", "starting_structure": "a calculated one from the Materials Project"}, "ground_state": {"method": "r²SCAN", "program": "our DFT code", "energy_above_hull_meV_per_atom": 0, "magnetic_order": "none"}, "notes_on_the_results": {"notes": ["The remaining notes are on the crystal's structure and ground state.", "Without spin–orbit coupling, a narrow gap in r²SCAN of a compound of Sb, Te, Hg or Tl can be too wide as well as too narrow."]}, "run_times": {"this_property": ["Our DFT code, r²SCAN single point with density of states, 2 runs (12 atoms, 72 k-points, 672-point k-mesh for the density of states): 20 to 21 s each on 16 vCPUs (AMD EPYC).", "Of these, the runs added for the analysis of the shells (methods run: r²SCAN) used 5.6 vCPU-minutes.", "Of these, the runs added for the analysis of the band edges (methods run: r²SCAN) used 5.3 vCPU-minutes.", "A calculation may also rest on runs that weren't added for it."]}}